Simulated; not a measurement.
{"formula": "ZnF2", "space_group": "P4_2/mnm", "property": "relaxed structure and ground state", "method": {"name": "LDA", "program": "dft", "in_general": "The crystal is relaxed with density functional theory in a plane-wave PAW code, using LDA, the local density approximation, with spin. DFT starts from a learned potential's guess (PET-MAD or PET-OMat) where that lies near the starting structure, and from the starting structure too where the guess goes far. A few collinear magnetic orders are tried wherever a moment survives, and the relaxation keeps the starting symmetry unless such an order lowers it. All this is at 0 K, for perfectly ordered crystals, without zero-point energy, spin–orbit coupling, a Hubbard U or long-range dispersion forces.", "caveats": ["Its PAW files were made for PBE, and in tests two programs' LDA formation energies typically differed by 0.01 eV per atom, and by 0.02 in oxides."]}, "values": {"volume_Å3_per_atom": 11.03, "density_g_per_cm3": 5.19, "formation_energy_eV_per_atom": -2.497, "band_gap_eV": 3.46, "least_direct_gap_eV": 3.46, "magnetic_order": "none"}, "structure": {"cell": {"a": 4.63, "c": 3.088}, "sites": [["Zn", "2a", 0, 0, 0], ["F", "4f", 0.3033, 0.3033, 0]], "relaxed_in": "LDA", "starting_structure": "a measured one from the Crystallography Open Database", "before_relaxation": {"space_group": "P4_2/mnm", "cell": {"a": 4.704, "c": 3.134}, "sites": [["Zn", "2a", 0, 0, 0], ["F", "4f", 0.3035, 0.3035, 0]]}}, "measured": ["Measured at 293 K: a = 4.704 Å and c = 3.134 Å (O'Toole and Streltsov, Acta Crystallographica B, 2001; COD 2103615). The relaxed volume is 4.5% smaller. In the measured cell, the relaxed fractional coordinates put every atom within 0.01 Å of its measured place."], "notes_on_the_results": {"notes": ["Relaxed ZnF₂: space group P4_2/mnm, 6 atoms in the primitive cell, 11.03 Å³ per atom, 5.19 g/cm³", "Neighbours: Zn has 6 F (2 at 1.99 and 4 at 2.01 Å) [ZnF₆ octahedron, angles 80 to 100°]. F has 3 Zn (1 at 1.99 and 2 at 2.01 Å). The shortest Zn–Zn distance is 3.09 Å.", "Formation energy: −2.497 eV per atom, from hcp Zn (space group P6_3/mmc) and F₂ molecules.", "Magnetism: no moments survive from a start with parallel spins.", "Band gap (LDA): 3.46 eV, direct, at Γ."]}, "run_times": {"this_calculation": ["LDA single point, 2 runs (6 atoms): 3 s (128 k-points, spin-polarised) and 4 s (512 k-points) on 4 vCPUs (Intel Xeon).", "LDA relaxation (6 atoms, 128 k-points, 5 steps): 11 s on 4 vCPUs (Intel Xeon).", "LDA single point with band energies, 2 runs (6 atoms, 128 k-points): 1 s (bands at 27 k-points) and 2 s (bands at 108 k-points) on 4 vCPUs (Intel Xeon).", "Together these used 84 vCPU-seconds."]}}